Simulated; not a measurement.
{"material": "amorphous AlPO₄ on InGaAs₂", "family": "amorphous insulators on silicon, germanium and other cubic channels", "design": {"channel": "InGaAs2", "host": "P", "guest": "Al", "share": 0.5, "nitrogen": 0}, "what": "one cell of amorphous AlPO₄", "formula": "Al19O76P19", "method": "Quenched from the melt with the learned potential PET-MAD, which also gave the vibrations, and relaxed with its cell in r²SCAN (our DFT code). The gap with vibrations is from one snapshot, so its difference from the gap at rest is noisy. A gap is at Γ. It passes over one filled level for every 20 anions, and up to as many empty ones that are spread over fewer than ten atoms. The optical permittivity is from r²SCAN in VASP.", "check_against_measurements": {"summary": "This method failed its check, against internal photoemission from one group on 12 channels and photoemission from seven groups on silicon. Between channels, a change in the insulator's conduction edge over the channel's valence edge was 0.68 eV off (root mean square), where 0.5 was allowed and predicting no change gives 0.70. A change of insulator was 0.69 eV off for electrons, against 0.64, and 0.87 for holes, against 0.92. Without silica, both were about twice as far off as predicting no change. Against internal photoemission, the conduction edges of insulators other than silica lay 0.5 eV too low on silicon, on average, and 0.5 eV too high on germanium. Barriers for holes were 0.7 eV too high on average, and Al₂O₃'s and HfO₂'s on silicon 0.9 to 2.3 eV too high. Nine of the alloy channels weren't compared, SiGe among them. The channel's gap, which the barrier for electrons subtracts, is unchecked, as are the density, the permittivity and the bonds.", "properties": {}}, "caveats": ["By our own rule, a cell is partly crystallised if its cations' strongest Bragg peak is over half a perfect crystal's. Glassy ones have 0.15 to 0.4 of it, and some lie between.", "The hybrid's gaps of these glasses can miss those of real films by about 2 eV either way. Silica's is 9.9 eV against a measured 8.9 (Afanas'ev and Stesmans, 2000)."], "quench_ps": 13.8, "partly_crystallised": false, "density_g_cm3": 2.023, "optical_permittivity_zz": 1.984, "gap_ev": {"r2scan": 5.123, "hse06": 6.24, "dielectric_dependent_pbe0": 9.63, "dielectric_dependent_pbe0_with_vibrations": 9.649}, "cations": {"Al": {"anions_around": 4.474, "median_bond_angstrom": 1.794}, "P": {"anions_around": 4.0, "median_bond_angstrom": 1.532}}, "largest_force_left_ev_angstrom": 0.043, "structure_from_learned_potential": {"lattice_angstrom": [[12.366, 0.0, 0.0], [0.0, 12.366, 0.0], [0.0, 0.0, 12.366]], "sites_fractional": [["O", 0.2511, 0.915, 0.9224], ["O", 0.6753, 0.8598, 0.6503], ["O", 0.2656, 0.3059, 0.8146], ["Al", 0.4856, 0.3558, 0.5153], ["O", 0.2215, 0.1281, 0.9037], ["P", 0.3499, 0.8432, 0.9246], ["P", 0.965, 0.1296, 0.8107], ["O", 0.1348, 0.5713, 0.2602], ["O", 0.5072, 0.2462, 0.6095], ["O", 0.8354, 0.3762, 0.4354], ["O", 0.4969, 0.6293, 0.7216], ["O", 0.9727, 0.0928, 0.6861], ["O", 0.0597, 0.3846, 0.225], ["O", 0.8324, 0.7277, 0.6122], ["O", 0.0837, 0.3845, 0.4551], ["P", 0.7385, 0.5864, 0.8278], ["Al", 0.9546, 0.4489, 0.4731], ["P", 0.1871, 0.923, 0.4147], ["O", 0.4353, 0.8915, 0.4366], ["P", 0.3531, 0.3591, 0.3075], ["O", 0.7693, 0.6046, 0.9387], ["Al", 0.0419, 0.1289, 0.4674], ["Al", 0.2262, 0.0819, 0.5869], ["Al", 0.504, 0.6328, 0.5577], ["O", 0.4675, 0.4521, 0.0317], ["O", 0.5044, 0.4844, 0.5801], ["O", 0.3098, 0.5429, 0.7543], ["O", 0.318, 0.3549, 0.5795], ["Al", 0.136, 0.7237, 0.2868], ["O", 0.0419, 0.1887, 0.3465], ["O", 0.0301, 0.767, 0.6188], ["O", 0.3933, 0.3368, 0.1886], ["Al", 0.3422, 0.2027, 0.8842], ["O", 0.5646, 0.9705, 0.198], ["O", 0.42, 0.0831, 0.151], ["O", 0.842, 0.5438, 0.7547], ["P", 0.0532, 0.5044, 0.2006], ["O", 0.1929, 0.7486, 0.1547], ["Al", 0.367, 0.6153, 0.3164], ["O", 0.936, 0.543, 0.2144], ["O", 0.6283, 0.3592, 0.4605], ["Al", 0.3541, 0.7681, 0.4636], ["O", 0.1161, 0.3295, 0.9895], ["O", 0.3701, 0.2701, 0.0054], ["O", 0.7453, 0.4501, 0.6006], ["P", 0.3849, 0.3764, 0.0659], ["P", 0.3127, 0.7481, 0.1325], ["Al", 0.4507, 0.9469, 0.1125], ["Al", 0.3075, 0.4038, 0.7159], ["O", 0.9548, 0.5741, 0.4141], ["O", 0.1312, 0.0144, 0.483], ["O", 0.1621, 0.5049, 0.8987], ["P", 0.9189, 0.8098, 0.5714], ["O", 0.9155, 0.0707, 0.5043], ["Al", 0.1638, 0.9928, 0.8361], ["P", 0.8798, 0.0375, 0.6166], ["O", 0.7098, 0.6941, 0.7641], ["O", 0.3265, 0.7435, 0.0049], ["O", 0.773, 0.0743, 0.6576], ["O", 0.3356, 0.4791, 0.3203], ["O", 0.388, 0.7184, 0.5898], ["O", 0.7579, 0.2519, 0.5754], ["O", 0.6435, 0.6707, 0.5688], ["O", 0.456, 0.657, 0.4173], ["P", 0.1568, 0.4444, 0.0024], ["Al", 0.1073, 0.3072, 0.3318], ["O", 0.4456, 0.1726, 0.7934], ["O", 0.0945, 0.8551, 0.7909], ["O", 0.3655, 0.8524, 0.172], ["O", 0.0257, 0.0437, 0.8735], ["O", 0.3535, 0.0664, 0.5197], ["P", 0.5159, 0.2538, 0.7316], ["O", 0.2639, 0.7048, 0.3621], ["Al", 0.1487, 0.2491, 0.8765], ["O", 0.847, 0.1498, 0.8323], ["P", 0.7036, 0.746, 0.6454], ["O", 0.0778, 0.5118, 0.0743], ["O", 0.1567, 0.4327, 0.6793], ["P", 0.0946, 0.7504, 0.7308], ["O", 0.1429, 0.2, 0.5567], ["O", 0.7939, 0.6584, 0.3139], ["O", 0.4444, 0.9069, 0.9754], ["O", 0.6545, 0.4989, 0.7995], ["O", 0.2118, 0.0323, 0.7113], ["P", 0.8433, 0.4415, 0.6838], ["O", 0.2808, 0.9883, 0.3514], ["O", 0.2393, 0.8559, 0.5021], ["Al", 0.7627, 0.212, 0.7189], ["O", 0.266, 0.4393, 0.0667], ["P", 0.7384, 0.3527, 0.509], ["O", 0.8969, 0.9155, 0.6439], ["O", 0.3737, 0.651, 0.1774], ["O", 0.6317, 0.241, 0.7694], ["O", 0.4372, 0.3192, 0.3857], ["O", 0.0295, 0.2351, 0.8073], ["P", 0.9087, 0.636, 0.3128], ["Al", 0.5358, 0.4978, 0.7243], ["P", 0.3908, 0.0036, 0.4194], ["Al", 0.3625, 0.6797, 0.7243], ["O", 0.2483, 0.2966, 0.3224], ["Al", 0.1617, 0.5532, 0.7608], ["O", 0.5933, 0.1784, 0.2325], ["O", 0.4678, 0.3712, 0.7614], ["O", 0.1209, 0.8684, 0.3316], ["O", 0.4666, 0.0753, 0.3526], ["O", 0.8324, 0.3402, 0.7498], ["O", 0.3763, 0.7891, 0.8197], ["O", 0.9928, 0.7212, 0.2836], ["Al", 0.1729, 0.3452, 0.5647], ["O", 0.9248, 0.8347, 0.4576], ["O", 0.0476, 0.6474, 0.7822], ["P", 0.5216, 0.0858, 0.2279], ["O", 0.9452, 0.4475, 0.6159], ["O", 0.2068, 0.7041, 0.6993]]}, "structure_after_r2scan": {"lattice_angstrom": [[12.348, 0.027, -0.443], [0.027, 12.318, -0.156], [-0.443, -0.156, 12.524]], "sites_fractional": [["O", 0.2697, 0.9206, 0.9249], ["O", 0.6668, 0.8649, 0.6262], ["O", 0.2891, 0.3105, 0.8156], ["Al", 0.4816, 0.3514, 0.5229], ["O", 0.2555, 0.1312, 0.8965], ["P", 0.3567, 0.8344, 0.9344], ["P", 0.9895, 0.1339, 0.801], ["O", 0.1285, 0.5716, 0.2424], ["O", 0.5108, 0.2477, 0.6204], ["O", 0.8225, 0.3839, 0.4363], ["O", 0.4976, 0.6358, 0.7178], ["O", 0.9822, 0.074, 0.6862], ["O", 0.0606, 0.3789, 0.2204], ["O", 0.8199, 0.7269, 0.5884], ["O", 0.0725, 0.3869, 0.4573], ["P", 0.7513, 0.6096, 0.8193], ["Al", 0.9457, 0.4566, 0.4669], ["P", 0.1715, 0.9214, 0.4084], ["O", 0.4205, 0.8857, 0.443], ["P", 0.3339, 0.3479, 0.3187], ["O", 0.7875, 0.6396, 0.928], ["Al", 0.0284, 0.1298, 0.4638], ["Al", 0.2194, 0.0814, 0.5852], ["Al", 0.4903, 0.6305, 0.557], ["O", 0.4738, 0.4486, 0.1241], ["O", 0.5002, 0.4836, 0.5828], ["O", 0.3154, 0.5455, 0.7607], ["O", 0.3163, 0.3544, 0.583], ["Al", 0.1212, 0.7248, 0.2713], ["O", 0.0189, 0.1917, 0.3468], ["O", 0.0162, 0.7591, 0.6316], ["O", 0.3512, 0.306, 0.2004], ["Al", 0.3717, 0.2132, 0.8911], ["O", 0.5616, 0.953, 0.2331], ["O", 0.4299, 0.0722, 0.1583], ["O", 0.8512, 0.563, 0.7512], ["P", 0.0493, 0.4953, 0.1852], ["O", 0.178, 0.753, 0.1455], ["Al", 0.3485, 0.608, 0.3129], ["O", 0.9306, 0.5325, 0.1882], ["O", 0.6206, 0.3558, 0.4687], ["Al", 0.3379, 0.7633, 0.4619], ["O", 0.135, 0.3174, 0.9775], ["O", 0.3957, 0.284, 0.0133], ["O", 0.7448, 0.4577, 0.6026], ["P", 0.3868, 0.3719, 0.0992], ["P", 0.2981, 0.7471, 0.1317], ["Al", 0.4563, 0.9319, 0.13], ["Al", 0.3141, 0.4069, 0.7172], ["O", 0.9473, 0.5671, 0.3873], ["O", 0.1193, 0.0149, 0.4754], ["O", 0.1696, 0.4994, 0.8997], ["P", 0.9142, 0.8046, 0.5646], ["O", 0.9066, 0.073, 0.5049], ["Al", 0.1854, 0.9981, 0.8343], ["P", 0.8778, 0.0374, 0.6141], ["O", 0.7161, 0.7111, 0.749], ["O", 0.3131, 0.7398, 0.0063], ["O", 0.7794, 0.0831, 0.66], ["O", 0.3197, 0.4698, 0.3176], ["O", 0.3729, 0.7134, 0.5881], ["O", 0.7696, 0.2593, 0.5774], ["O", 0.6304, 0.668, 0.5614], ["O", 0.4378, 0.6516, 0.4189], ["P", 0.1644, 0.4355, 0.9982], ["Al", 0.0904, 0.3061, 0.3358], ["O", 0.4778, 0.1858, 0.8098], ["O", 0.1064, 0.8603, 0.7905], ["O", 0.3554, 0.8499, 0.1752], ["O", 0.0538, 0.0578, 0.8743], ["O", 0.3437, 0.0642, 0.5228], ["P", 0.5352, 0.2647, 0.7402], ["O", 0.2481, 0.7028, 0.3542], ["Al", 0.1747, 0.2459, 0.8634], ["O", 0.8765, 0.167, 0.8254], ["P", 0.6972, 0.751, 0.6282], ["O", 0.0735, 0.4911, 0.0619], ["O", 0.1604, 0.4323, 0.6812], ["P", 0.0984, 0.7514, 0.7363], ["O", 0.1352, 0.2003, 0.5554], ["O", 0.7828, 0.6443, 0.2763], ["O", 0.4577, 0.8825, 0.9967], ["O", 0.6683, 0.5177, 0.7972], ["O", 0.2155, 0.0322, 0.7072], ["P", 0.8528, 0.4592, 0.6799], ["O", 0.2655, 0.9847, 0.3523], ["O", 0.2235, 0.8524, 0.4955], ["Al", 0.7827, 0.2268, 0.7189], ["O", 0.2729, 0.441, 0.0698], ["P", 0.7355, 0.3571, 0.5124], ["O", 0.8825, 0.9125, 0.6286], ["O", 0.3543, 0.6472, 0.1785], ["O", 0.6562, 0.2606, 0.7699], ["O", 0.4274, 0.3144, 0.3937], ["O", 0.0586, 0.2332, 0.78], ["P", 0.8988, 0.626, 0.2848], ["Al", 0.5445, 0.5067, 0.7233], ["P", 0.3776, 0.9989, 0.4249], ["Al", 0.361, 0.6806, 0.7234], ["O", 0.2318, 0.2902, 0.3477], ["Al", 0.1676, 0.5529, 0.7665], ["O", 0.5963, 0.1628, 0.2688], ["O", 0.4857, 0.382, 0.7667], ["O", 0.1036, 0.8691, 0.32], ["O", 0.452, 0.069, 0.3632], ["O", 0.8574, 0.3582, 0.7445], ["O", 0.3792, 0.7794, 0.8307], ["O", 0.9784, 0.7154, 0.2636], ["Al", 0.1696, 0.3453, 0.5652], ["O", 0.935, 0.8218, 0.4544], ["O", 0.0608, 0.6519, 0.7952], ["P", 0.522, 0.0724, 0.2519], ["O", 0.9451, 0.475, 0.6078], ["O", 0.2045, 0.7025, 0.6972]]}, "run_times": ["r²SCAN and HSE06 on the channel's crystal in our DFT code (8 atoms): 279 s on 16 vCPUs (AMD EPYC).", "melt, quench and vibrations of the glass with PET-MAD, 6 runs (114 atoms): 1,860 to 2,666 s each on 4 vCPUs (AMD EPYC, Intel Xeon).", "r²SCAN relaxation of the glass in our DFT code, 6 runs (114 atoms): 264 to 468 s each on 16 vCPUs (AMD EPYC, Intel Xeon).", "levels of the glass in our DFT code, once with HSE06 and twice with dielectric-dependent PBE0, 6 runs (114 atoms): 201 to 422 s each on 16 vCPUs (AMD EPYC).", "melt and quench of the insulator on the channel with PET-MAD, 10 runs (256 atoms): 673 to 1,844 s each on 16 vCPUs (AMD EPYC, Intel Xeon).", "r²SCAN relaxation of the stack in our DFT code, 10 runs (256 atoms): 275 to 717 s each on 16 vCPUs (AMD EPYC, Intel Xeon)."]}